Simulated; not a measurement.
{"formula": "MgCdTe2", "space_group": "I-42d", "property": "electronic permittivity and Born charges", "method": {"name": "HSE06 perturbation theory, with the ions held, on the structure from r²SCAN+rVV10", "program": "dft", "known_error": "In our tests of HSE06 on 19 crystals without moments, the electronic permittivity was typically 2% from the measured one, and at worst 35% too low."}, "notes": ["Those differ slightly, which adds to the error of any difference between the runs, and can by itself fail a check.", "The indices and the reflectance, at normal incidence, hold well below the gap and above the vibrations, and the polarisability is by Clausius and Mossotti's relation. A single permittivity is a mean over directions, and the single index and the reflectance follow from the mean electronic permittivity. The principal indices are listed lowest first, and the birefringence is their spread.", "Tensors have x along a and y in the plane of a and b, and a Born tensor is that of the atom at its site's listed position, with a row for each direction of the field.", "The structure's stability wasn't tested in HSE06.", "The values leave out spin–orbit coupling.", "The remaining notes are on the crystal's structure and ground state.", "The gap in r²SCAN+rVV10 is typically 20 to 30% too narrow, by our tests.", "With spin–orbit coupling a gap in r²SCAN+rVV10 is usually too narrow, so it needn't be nearer the real one than the gap without."], "caution": "Some of these results are doubtful; see the notes after them.", "structure": {"cell": {"a": 6.471, "c": 12.977}, "sites": [["Mg", "4a", 0, 0, 0], ["Cd", "4b", 0, 0, 0.5], ["Te", "8d", 0.2441, 0.25, 0.125]], "relaxed_in": "r²SCAN+rVV10", "starting_structure": "a calculated one from the Materials Project"}, "values": {"electronic_permittivity": 5.87, "refractive_index": 2.42, "principal_refractive_indices": [2.422, 2.422, 2.425], "birefringence": 0.003, "reflectance_below_the_gap": 0.173, "electronic_polarisability_Å3_per_formula_unit": 20.1, "electronic_permittivity_tensor": [[5.87, 0, 0], [0, 5.87, 0], [0, 0, 5.88]], "born_charges_e": [{"site": "Mg", "mean": 1.93, "tensor": [[1.96, 0.16, 0], [-0.16, 1.96, 0], [0, 0, 1.88]]}, {"site": "Cd", "mean": 2.15, "tensor": [[2.13, -0.15, 0], [0.15, 2.13, 0], [0, 0, 2.21]]}, {"site": "Te", "mean": -2.04, "tensor": [[-2.05, 0, 0], [0, -2.03, 0.03], [0, 0.01, -2.04]]}]}, "ground_state": {"method": "r²SCAN+rVV10", "program": "dft", "energy_above_hull_meV_per_atom": 3, "magnetic_order": "none"}, "notes_on_the_results": {"notes": ["The field's k-mesh was a little too coarse. So HSE06's response is corrected by two thirds of the change that r²SCAN shows from that mesh to a converged one, since HSE06's electronic permittivity changed by about that share in our tests. Uncorrected, the mean electronic permittivity is 5.82."]}, "run_times": {"this_property": ["HSE06 single point (8 atoms, 16 k-points): 15 s on 16 vCPUs (AMD EPYC).", "HSE06 DFPT permittivity and Born charges with their ground state (8 atoms, 16 k-points): 6.8 min on 16 vCPUs (AMD EPYC).", "HSE06 DFPT permittivity and Born charges with their ground state (8 atoms, 75 k-points): 13 min on 32 vCPUs (AMD EPYC).", "r²SCAN DFPT permittivity and Born charges with their ground state (8 atoms, 16 k-points): 66 s on 4 vCPUs (AMD EPYC).", "r²SCAN DFPT permittivity and Born charges with their ground state (8 atoms, 75 k-points): 71 s on 16 vCPUs (AMD EPYC).", "r²SCAN DFPT permittivity and Born charges with their ground state (8 atoms, 75 k-points, 75-point k-mesh for the density and further k-points of its own for the field's response): 31 s on 16 vCPUs (AMD EPYC).", "Together these used 9.4 vCPU-hours."]}}